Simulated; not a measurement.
{"formula": "KLaSe4", "space_group": "P4/nbm", "property": "spin–orbit splittings at the band edges", "method": {"name": "r²SCAN with spin–orbit coupling", "program": "dft", "known_error": "In our tests on 11 semiconductors with no atom heavier than tellurium, r²SCAN's split-off energies were typically 5% under the measured ones (in Carrier and Wei, arXiv:cond-mat/0403409), while its gaps are usually too narrow, and its spin splittings have had only one test against measurement (Sakano et al., arXiv:1205.3005)."}, "notes": ["The bands, and so the gap, were made self-consistent with spin–orbit coupling, with no atom moved.", "The crystal has an inversion, which with time reversal keeps every level twofold, so no band's spins are split.", "Coordinates of k are in the reciprocal axes of the conventional cell.", "The remaining notes are on the crystal's structure and ground state.", "The gap in r²SCAN+rVV10 is typically 20 to 30% too narrow, by our tests."], "values": {"r²SCAN_gap_without_the_coupling_eV": 1.13, "r²SCAN_gap_with_the_coupling_eV": 1.12, "valence_top_at": "Γ", "conduction_bottom_at": "near k = (0.27, 0.27, 0)", "valence_spin_splitting_meV": 0, "valence_spin_splitting_coefficient_α_eV_Å": 0, "conduction_spin_splitting_meV": 0, "conduction_spin_splitting_coefficient_α_eV_Å": 0}, "structure": {"origin_choice": 2, "cell": {"a": 6.412, "c": 8.3}, "sites": [["K", "2a", 0.25, 0.25, 0], ["La", "2b", 0.25, 0.25, 0.5], ["Se", "8m", 0.118, 0.882, 0.2787]], "relaxed_in": "r²SCAN+rVV10", "starting_structure": "a calculated one, made by putting other elements into a structure from the Materials Project or the Crystallography Open Database and relaxing it with the learned potential PET-OMat"}, "ground_state": {"method": "r²SCAN+rVV10", "program": "dft", "energy_above_hull_meV_per_atom": 5, "magnetic_order": "none"}, "notes_on_the_results": {"notes": ["Without the coupling, neither edge is a threefold level that lies clear of the other bands, so no split-off energy is given."]}, "run_times": {"this_property": ["r²SCAN single point, 2 runs (12 atoms): 7 s (36 k-points) and 10 s (108 k-points) on 4 vCPUs.", "r²SCAN single point with band energies, 3 runs (12 atoms, 36 k-points): from 11 s (bands at 15 k-points) to 19 s (bands at 43 k-points) on 4 vCPUs (AMD EPYC), summing to 45 s.", "r²SCAN+SOC single point with band energies (12 atoms, 36 k-points, with a search for the band edges over many further k-points): 12 s on 16 vCPUs (AMD EPYC).", "Together these used 7.3 vCPU-minutes."]}}